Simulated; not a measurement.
{"material": "amorphous SiO₂/largely crystalline HfO₂ with an oxide layer of 75% Zr and 25% Lu", "family": "dipole layers between amorphous silica and largely crystalline hafnia", "design": {"dopant": "Zr", "codopant": "Lu", "share": 25}, "added_cations_1e14_per_cm2": {"Lu": 1.81, "Zr": 5.44}, "method": "Learned potentials made this structure. NEP89 quenched the two films, and PET-MAD relaxed them, and then, with every mass set to 25 u, melted the middle of the stack at 5000 K, held it at 3200 K for 4.5 ps, cooled it to 1400 K in 9 ps and then to 100 K, and relaxed it. r²SCAN at 500 eV (PAW, Γ point, dipole correction) then relaxed it for up to 12 steps, towards 0.12 eV/Å. Atoms tagged 0 stayed where the potentials put them, and those tagged 2 moved as one body. The undoped stacks' and crystalline oxides' values were calculated beforehand in the DFT code, with the same PAW files. A threshold shift is the vacuum step of a blank, which is the same stack with a layer of HfO₂, less this stack's.", "check_against_measurements": "This method missed its check: for six elements, differences between mean shifts were 0.32 V off, where 0.25 was allowed and predicting no change gives 0.44. That supports a large change's direction, and not its size. The other quantities are unchecked. No measured shift was compared for Lu. No measured shift was compared for Zr.", "limits": "There is no silicon channel, gate metal or fixed charge, and the layer was put at the interface by hand. The potentials have no explicit long-range electrostatics. PET-MAD's energies favour large dipoles more than r²SCAN's do, so it probably exaggerates differences between layers. The slab's free faces can set its gap. The melt's height is fixed by an assumed volume for each oxide, which the added thickness mostly repeats.", "note": "This is one small glass. Its step scatters from glass to glass by 0.6 to 1.2 V, depending on the layer, so only the mean of many is a prediction. A state's shares are as the DFT code divides it among the atoms, and another division would give other shares.", "zero_of_the_shifts": "The blank only adds HfO₂ to HfO₂, which should shift nothing, yet its vacuum step lies 0.26 ± 0.05 V from that of the stack with no layer, for an unknown cause. So the zero of these shifts is unsure by about that much, and those from the blank were mostly more negative than the measured ones. This layer's mean shift is negative from the blank and positive from the stack with no layer, so the calculation doesn't show which way it moves a threshold.", "threshold_shift_of_all_cells_V": {"mean": -0.093, "standard_error": 0.061, "cells": 127, "mean_from_the_stack_with_no_layer": 0.165}, "r2SCAN": {"vacuum_step_hafnia_less_silica_eV": -2.075, "slab_gap_eV": 3.748, "highest_filled_state_shares": {"O": 0.93, "Si": 0.03, "Hf": 0.0, "Zr": 0.01, "Lu": 0.02}, "lowest_empty_state_shares": {"O": 0.4, "Si": 0.0, "Hf": 0.56, "Zr": 0.04, "Lu": 0.0}, "threshold_shift_V": 0.482, "largest_force_left_eV_per_angstrom": 0.115, "dopants": {"Lu": {"effective_coordination_number": 5.29, "oxygen_bond_angstrom": 2.218, "share_of_its_oxygens_on_Si": 0.42, "share_of_its_oxygens_on_Hf": 0.5}, "Zr": {"effective_coordination_number": 4.98, "oxygen_bond_angstrom": 2.058, "share_of_its_oxygens_on_Si": 0.27, "share_of_its_oxygens_on_Hf": 0.62}}, "Si_O_Si_bridges": 41, "oxygens_on_one_Si": 14, "O_O_bonds": 0}, "structure_from_the_learned_potentials": {"cell_angstrom": [10.5, 10.5, 29.0], "elements": "O O O Si O O Si O O Si Si Si O O Si Si O Si O Si O Si Si Si O O Si O Si O O O Si Si O O Si O O Si O O Si O O O O O O O O O O Si O Si Si O O Si O O O O O O O O Si O O O O O O O Hf Hf Hf Hf Hf Hf O Hf O Hf O O O O Hf O Hf O O O Hf O O Hf O O O O O O Hf Hf O O O O Hf Hf O O O O O O O O O O Hf O O O O O Hf Hf Hf Hf O Hf O Hf O O O O O Hf O Zr Zr O O O O O O O Zr Zr Lu O O O O Lu Zr Zr O O O", "tags": "10010000100000111011110111110010001010000100001011110011000110000111010121122221211111121222112222112211111121212121211121222121221122221212122111111111111111111111111", "positions_angstrom": [[2.254, 0.025, 10.291], [1.394, 6.51, 7.381], [8.62, 4.161, 5.124], [1.055, 5.973, 10.487], [8.257, 10.079, 8.663], [5.277, 7.773, 5.595], [3.845, 8.242, 6.163], [9.301, 0.424, 6.562], [5.002, 8.356, 10.075], [4.896, 7.31, 8.874], [1.675, 0.043, 8.749], [8.517, 4.153, 8.251], [9.757, 8.275, 7.295], [2.667, 0.768, 7.712], [8.486, 10.112, 10.262], [6.526, 1.531, 11.062], [6.139, 2.37, 12.37], [6.628, 7.547, 6.449], [4.506, 5.823, 9.473], [4.458, 8.633, 13.548], [4.025, 2.957, 9.822], [10.148, 9.798, 12.495], [4.367, 3.67, 6.166], [5.948, 9.11, 11.125], [8.047, 0.998, 10.966], [10.454, 5.008, 11.219], [8.831, 5.089, 11.241], [9.962, 9.849, 10.866], [2.022, 5.938, 5.998], [6.277, 7.185, 8.016], [7.515, 8.935, 10.812], [3.202, 4.806, 6.032], [3.911, 0.792, 6.701], [8.727, 9.536, 7.213], [6.434, 2.295, 9.623], [3.847, 7.892, 7.767], [2.555, 0.185, 11.877], [3.892, 2.138, 5.743], [4.679, 3.568, 7.756], [0.535, 7.675, 8.101], [0.061, 2.708, 6.292], [8.308, 3.967, 12.3], [7.195, 4.681, 5.794], [7.486, 8.92, 6.381], [1.434, 8.998, 8.345], [0.747, 5.16, 5.281], [7.713, 8.707, 14.932], [3.81, 9.864, 5.921], [0.178, 6.953, 9.498], [5.568, 0.194, 11.039], [3.46, 9.545, 12.638], [10.199, 9.825, 16.09], [7.202, 4.192, 7.332], [10.064, 4.243, 5.943], [8.362, 6.48, 11.9], [3.618, 4.558, 10.118], [5.148, 2.332, 8.684], [7.341, 6.294, 5.733], [0.371, 0.977, 8.548], [8.206, 3.592, 16.436], [3.042, 1.659, 12.223], [2.702, 7.331, 5.409], [9.688, 4.899, 7.394], [8.979, 2.593, 8.368], [5.714, 4.137, 5.316], [2.078, 4.95, 9.705], [3.658, 4.567, 11.743], [8.294, 4.801, 9.715], [9.943, 1.676, 7.416], [4.837, 3.96, 14.253], [5.21, 1.019, 7.697], [6.985, 0.122, 16.978], [9.962, 0.749, 23.876], [2.241, 2.216, 14.758], [10.03, 3.914, 20.218], [1.212, 3.142, 21.861], [2.965, 4.559, 22.342], [1.212, 1.896, 23.448], [8.218, 7.141, 23.452], [1.227, 3.111, 19.67], [6.464, 4.56, 22.341], [6.589, 5.885, 18.142], [2.662, 0.301, 16.508], [8.181, 3.493, 19.594], [1.298, 9.094, 18.15], [1.082, 7.944, 19.744], [1.688, 8.459, 15.103], [8.224, 8.39, 21.869], [8.426, 2.65, 17.754], [1.214, 5.67, 22.061], [9.965, 9.805, 22.354], [1.216, 8.391, 21.868], [2.692, 0.051, 18.432], [7.749, 2.608, 15.132], [9.968, 8.438, 23.831], [2.964, 8.439, 23.824], [8.213, 1.894, 23.446], [2.962, 3.192, 23.817], [3.097, 6.956, 19.504], [6.066, 0.449, 18.71], [9.963, 3.19, 23.822], [4.713, 0.421, 22.058], [5.548, 6.925, 16.652], [6.619, 2.073, 19.685], [1.112, 6.624, 17.871], [2.913, 4.147, 20.094], [4.655, 8.186, 19.826], [2.76, 5.47, 18.031], [4.715, 5.674, 22.053], [1.576, 3.787, 17.722], [6.461, 3.191, 23.812], [2.999, 9.511, 20.244], [2.962, 9.808, 22.351], [8.449, 7.207, 13.763], [2.968, 5.997, 23.87], [4.288, 1.507, 18.796], [8.216, 0.417, 22.062], [7.74, 7.905, 17.828], [6.305, 7.078, 19.808], [1.382, 1.281, 19.231], [2.963, 0.751, 23.873], [9.983, 6.752, 14.986], [1.211, 0.419, 22.064], [4.711, 3.147, 21.858], [6.463, 9.808, 22.35], [1.615, 4.625, 14.039], [6.465, 5.997, 23.869], [8.317, 5.197, 18.643], [8.219, 3.142, 21.86], [8.216, 5.67, 22.058], [8.399, 8.043, 19.796], [6.36, 8.777, 16.357], [4.712, 1.897, 23.442], [4.716, 7.143, 23.448], [9.964, 5.995, 23.874], [9.965, 4.557, 22.346], [9.938, 6.873, 19.958], [1.215, 7.142, 23.453], [6.485, 9.664, 20.176], [6.466, 8.439, 23.822], [9.881, 9.389, 20.173], [4.714, 8.396, 21.866], [6.461, 0.75, 23.871], [0.935, 3.536, 15.688], [6.46, 4.466, 20.239], [4.872, 5.843, 15.053], [3.133, 3.366, 13.245], [4.936, 9.189, 14.976], [3.847, 7.114, 13.816], [3.189, 5.518, 16.136], [9.191, 0.184, 13.412], [1.79, 6.868, 11.583], [6.828, 5.815, 14.111], [1.164, 10.448, 12.79], [1.354, 0.3, 15.122], [4.858, 3.289, 19.713], [8.618, 0.546, 15.366], [4.748, 9.375, 18.149], [6.899, 4.562, 16.526], [10.463, 1.764, 15.597], [10.116, 8.26, 12.981], [1.455, 6.83, 13.591], [0.363, 7.971, 16.428], [6.902, 3.721, 13.638], [5.783, 8.472, 12.605], [4.762, 4.776, 18.335], [9.598, 4.259, 15.962]]}, "structure_after_r2SCAN": {"cell_angstrom": [10.5, 10.5, 29.0], "elements": "O O O Si O O Si O O Si Si Si O O Si Si O Si O Si O Si Si Si O O Si O Si O O O Si Si O O Si O O Si O O Si O O O O O O O O O O Si O Si Si O O Si O O O O O O O O Si O O O O O O O Hf Hf Hf Hf Hf Hf O Hf O Hf O O O O Hf O Hf O O O Hf O O Hf O O O O O O Hf Hf O O O O Hf Hf O O O O O O O O O O Hf O O O O O Hf Hf Hf Hf O Hf O Hf O O O O O Hf O Zr Zr O O O O O O O Zr Zr Lu O O O O Lu Zr Zr O O O", "tags": "10010000100000111011110111110010001010000100001011110011000110000111010121122221211111121222112222112211111121212121211121222121221122221212122111111111111111111111111", "positions_angstrom": [[2.273, -0.003, 10.271], [1.394, 6.51, 7.381], [8.62, 4.161, 5.124], [1.072, 5.931, 10.413], [8.257, 10.079, 8.663], [5.277, 7.773, 5.595], [3.845, 8.242, 6.163], [9.301, 0.424, 6.562], [5.014, 8.363, 10.065], [4.896, 7.31, 8.874], [1.675, 0.043, 8.749], [8.517, 4.153, 8.251], [9.757, 8.275, 7.295], [2.667, 0.768, 7.712], [8.504, 10.106, 10.252], [6.552, 1.525, 11.025], [6.142, 2.381, 12.315], [6.628, 7.547, 6.449], [4.515, 5.824, 9.479], [4.455, 8.56, 13.481], [4.037, 2.941, 9.82], [10.182, 9.74, 12.441], [4.367, 3.67, 6.166], [5.98, 9.104, 11.1], [8.074, 0.996, 10.953], [10.495, 4.953, 11.165], [8.875, 5.048, 11.215], [9.989, 9.824, 10.82], [2.022, 5.938, 5.998], [6.277, 7.185, 8.016], [7.549, 8.921, 10.815], [3.202, 4.806, 6.032], [3.911, 0.792, 6.701], [8.727, 9.536, 7.213], [6.454, 2.296, 9.595], [3.847, 7.892, 7.767], [2.578, 0.142, 11.843], [3.892, 2.138, 5.743], [4.679, 3.568, 7.756], [0.535, 7.675, 8.101], [0.061, 2.708, 6.292], [8.367, 3.939, 12.294], [7.195, 4.681, 5.794], [7.486, 8.92, 6.381], [1.434, 8.998, 8.345], [0.747, 5.16, 5.281], [7.745, 8.638, 14.876], [3.81, 9.864, 5.921], [0.16, 6.923, 9.475], [5.601, 0.185, 11.019], [3.457, 9.495, 12.611], [10.26, 9.734, 16.032], [7.202, 4.192, 7.332], [10.064, 4.243, 5.943], [8.424, 6.449, 11.856], [3.624, 4.546, 10.088], [5.148, 2.332, 8.684], [7.341, 6.294, 5.733], [0.371, 0.977, 8.548], [8.242, 3.448, 16.326], [3.112, 1.596, 12.178], [2.702, 7.331, 5.409], [9.688, 4.899, 7.394], [8.979, 2.593, 8.368], [5.714, 4.137, 5.316], [2.093, 4.914, 9.629], [3.639, 4.55, 11.716], [8.287, 4.787, 9.713], [9.943, 1.676, 7.416], [4.869, 3.915, 14.195], [5.21, 1.019, 7.697], [6.999, -0.018, 16.914], [9.972, 0.511, 23.762], [2.289, 2.14, 14.702], [10.042, 3.725, 20.111], [1.223, 2.904, 21.746], [2.975, 4.322, 22.227], [1.222, 1.659, 23.334], [8.228, 6.904, 23.337], [1.242, 2.949, 19.539], [6.475, 4.323, 22.227], [6.585, 5.706, 18.015], [2.689, 0.217, 16.434], [8.199, 3.318, 19.469], [1.32, 8.955, 18.054], [1.109, 7.762, 19.617], [1.742, 8.393, 15.001], [8.234, 8.153, 21.755], [8.477, 2.498, 17.633], [1.224, 5.432, 21.947], [9.975, 9.568, 22.24], [1.226, 8.154, 21.754], [2.711, -0.1, 18.337], [7.784, 2.464, 15.036], [9.978, 8.2, 23.716], [2.974, 8.202, 23.71], [8.224, 1.657, 23.332], [2.972, 2.954, 23.702], [3.12, 6.767, 19.39], [6.066, 0.268, 18.631], [9.973, 2.953, 23.707], [4.723, 0.184, 21.943], [5.556, 6.788, 16.565], [6.642, 1.906, 19.535], [1.145, 6.493, 17.752], [2.932, 3.959, 19.997], [4.664, 8.0, 19.71], [2.772, 5.32, 17.891], [4.726, 5.436, 21.939], [1.584, 3.653, 17.604], [6.472, 2.953, 23.698], [3.007, 9.314, 20.138], [2.972, 9.57, 22.236], [8.501, 7.148, 13.713], [2.979, 5.759, 23.755], [4.296, 1.326, 18.73], [8.226, 0.18, 21.948], [7.744, 7.722, 17.728], [6.292, 6.879, 19.686], [1.394, 1.119, 19.142], [2.974, 0.514, 23.758], [10.025, 6.656, 14.901], [1.222, 0.182, 21.949], [4.721, 2.91, 21.744], [6.473, 9.571, 22.236], [1.621, 4.53, 13.934], [6.476, 5.76, 23.754], [8.312, 5.03, 18.542], [8.23, 2.904, 21.746], [8.226, 5.433, 21.943], [8.425, 7.821, 19.682], [6.381, 8.644, 16.285], [4.722, 1.66, 23.328], [4.727, 6.906, 23.334], [9.974, 5.758, 23.76], [9.975, 4.319, 22.232], [9.975, 6.674, 19.829], [1.226, 6.905, 23.338], [6.486, 9.469, 20.08], [6.477, 8.202, 23.707], [9.885, 9.182, 20.055], [4.725, 8.158, 21.751], [6.471, 0.513, 23.756], [0.944, 3.446, 15.574], [6.462, 4.271, 20.132], [4.88, 5.803, 14.918], [3.174, 3.296, 13.185], [4.929, 9.041, 14.938], [3.834, 7.041, 13.678], [3.19, 5.432, 16.008], [9.201, 0.092, 13.356], [1.832, 6.834, 11.483], [6.847, 5.782, 14.042], [1.181, 10.426, 12.746], [1.387, 0.224, 15.039], [4.864, 3.115, 19.595], [8.645, 0.422, 15.328], [4.752, 9.206, 18.045], [6.927, 4.409, 16.391], [10.488, 1.67, 15.494], [10.183, 8.205, 12.925], [1.49, 6.74, 13.484], [0.433, 7.878, 16.322], [6.946, 3.672, 13.604], [5.797, 8.449, 12.569], [4.765, 4.582, 18.194], [9.605, 4.16, 15.85]]}, "run_times": ["melt and quench of 2 cells with the learned potential PET-MAD, 64 runs (167 atoms): 2,313 to 8,141 s each on 4 vCPUs (AMD EPYC, Intel Xeon).", "r²SCAN relaxation, 128 runs (167 atoms): 123 to 738 s each on 16 vCPUs (AMD EPYC, Intel Xeon).", "HSE06 single point, 4 runs (167 atoms): 659 to 696 s each on 16 vCPUs (AMD EPYC)."]}